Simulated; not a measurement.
{"material": "amorphous SiO₂/largely crystalline HfO₂ with an oxide layer of 50% In and 50% Sc", "family": "dipole layers between amorphous silica and largely crystalline hafnia", "design": {"dopant": "In", "codopant": "Sc", "share": 50}, "added_cations_1e14_per_cm2": {"In": 3.63, "Sc": 3.63}, "method": "Learned potentials made this structure. NEP89 quenched the two films, and PET-MAD relaxed them, and then, with every mass set to 25 u, melted the middle of the stack at 5000 K, held it at 3200 K for 4.5 ps, cooled it to 1400 K in 9 ps and then to 100 K, and relaxed it. r²SCAN at 500 eV (PAW, Γ point, dipole correction) then relaxed it for up to 12 steps, towards 0.12 eV/Å. Atoms tagged 0 stayed where the potentials put them, and those tagged 2 moved as one body. The undoped stacks' and crystalline oxides' values were calculated beforehand in the DFT code, with the same PAW files. A threshold shift is the vacuum step of a blank, which is the same stack with a layer of HfO₂, less this stack's.", "check_against_measurements": "This method missed its check: for six elements, differences between mean shifts were 0.32 V off, where 0.25 was allowed and predicting no change gives 0.44. That supports a large change's direction, and not its size. The other quantities are unchecked. No measured shift was compared for In. Measured with Sc alone, in other stacks: −0.05 V for a whole film of its oxide, with fixed charge taken out (Adachi et al., ECS Transactions 11(4), 157, 2007).", "limits": "There is no silicon channel, gate metal or fixed charge, and the layer was put at the interface by hand. The potentials have no explicit long-range electrostatics. PET-MAD's energies favour large dipoles more than r²SCAN's do, so it probably exaggerates differences between layers. The slab's free faces can set its gap. The melt's height is fixed by an assumed volume for each oxide, which the added thickness mostly repeats.", "note": "This is one small glass. Its step scatters from glass to glass by 0.6 to 1.2 V, depending on the layer, so only the mean of many is a prediction. A state's shares are as the DFT code divides it among the atoms, and another division would give other shares.", "zero_of_the_shifts": "The blank only adds HfO₂ to HfO₂, which should shift nothing, yet its vacuum step lies 0.26 ± 0.05 V from that of the stack with no layer, for an unknown cause. So the zero of these shifts is unsure by about that much, and those from the blank were mostly more negative than the measured ones. This layer's mean shift is negative from the blank and positive from the stack with no layer, so the calculation doesn't show which way it moves a threshold.", "threshold_shift_of_all_cells_V": {"mean": -0.08, "standard_error": 0.066, "cells": 127, "mean_from_the_stack_with_no_layer": 0.192}, "r2SCAN": {"vacuum_step_hafnia_less_silica_eV": -1.312, "slab_gap_eV": 3.257, "highest_filled_state_shares": {"Si": 0.0, "O": 0.95, "Hf": 0.05, "Sc": 0.0, "In": 0.0}, "lowest_empty_state_shares": {"Si": 0.03, "O": 0.54, "Hf": 0.05, "Sc": 0.05, "In": 0.34}, "threshold_shift_V": -0.304, "largest_force_left_eV_per_angstrom": 1.568, "dopants": {"In": {"effective_coordination_number": 4.42, "oxygen_bond_angstrom": 2.099, "share_of_its_oxygens_on_Si": 0.31, "share_of_its_oxygens_on_Hf": 0.75}, "Sc": {"effective_coordination_number": 4.69, "oxygen_bond_angstrom": 2.065, "share_of_its_oxygens_on_Si": 0.37, "share_of_its_oxygens_on_Hf": 0.68}}, "Si_O_Si_bridges": 42, "oxygens_on_one_Si": 12, "O_O_bonds": 0}, "structure_from_the_learned_potentials": {"cell_angstrom": [10.5, 10.5, 29.0], "elements": "Si O Si O O O O O O Si O O O O Si Si O Si O Si O O O O Si O Si Si O O Si O O Si Si Si O O O Si O Si O O O Si Si Si Si O O O O O O O O O O O Si Si O O Si O O Si O O O O Hf O O O O O O O O O O O Hf Hf Hf O Hf O O O O O Hf Hf O O Hf O Hf O O O Hf O O O O Hf Hf O O Hf O O O O Hf Hf O O Hf Hf O O Hf O O Hf O O O Hf Hf O O O Hf O Hf O Hf O O Sc Sc O O O O In In O O O O Sc O In O In O Sc", "tags": "11101010110010101110000110000110000010011010110111100110111000100001110011112122211211121222111221212222121122212221211121121112211112211221222211111111111111111111", "positions_angstrom": [[6.162, 9.669, 10.916], [0.039, 0.687, 10.469], [0.503, 4.786, 12.809], [9.895, 1.526, 6.355], [6.401, 2.214, 12.239], [2.95, 8.216, 5.633], [4.416, 3.907, 14.842], [3.954, 6.67, 9.058], [8.858, 1.691, 12.146], [9.441, 9.379, 14.384], [7.539, 0.433, 5.586], [5.524, 9.154, 5.558], [1.508, 7.678, 11.978], [8.316, 4.594, 7.998], [9.018, 6.473, 14.136], [4.426, 3.384, 8.881], [4.021, 1.822, 12.734], [7.248, 4.42, 9.219], [2.023, 2.33, 10.632], [0.412, 2.685, 6.898], [1.203, 8.597, 7.544], [1.874, 0.763, 8.522], [1.94, 2.366, 6.482], [7.214, 5.59, 10.39], [7.106, 5.577, 12.04], [10.326, 4.081, 6.333], [7.068, 9.426, 6.028], [8.041, 10.284, 8.628], [0.317, 2.795, 8.527], [5.563, 8.403, 10.129], [10.083, 0.657, 12.045], [9.375, 7.399, 7.578], [2.1, 6.208, 7.127], [9.219, 7.242, 5.961], [4.06, 9.236, 6.288], [2.875, 1.327, 7.332], [1.129, 0.582, 12.766], [3.12, 4.274, 8.552], [8.546, 5.795, 5.636], [7.844, 2.812, 11.676], [6.115, 9.362, 12.505], [1.636, 7.568, 6.354], [3.266, 9.668, 13.504], [5.764, 4.244, 8.528], [7.713, 3.096, 10.101], [4.975, 1.846, 11.464], [8.265, 1.59, 6.464], [4.184, 8.254, 9.285], [0.738, 6.905, 10.799], [4.65, 3.037, 10.445], [7.581, 10.083, 10.181], [0.289, 7.352, 5.428], [3.415, 0.221, 6.289], [8.019, 6.671, 12.853], [2.985, 9.041, 9.973], [9.588, 9.929, 8.292], [5.596, 5.567, 12.598], [5.167, 0.456, 10.68], [10.121, 5.294, 14.091], [7.849, 1.303, 8.042], [10.303, 8.498, 8.342], [2.657, 5.803, 8.602], [1.545, 6.026, 9.714], [7.112, 9.356, 7.66], [8.732, 4.411, 6.455], [4.313, 8.902, 7.839], [8.168, 8.371, 5.427], [1.028, 1.704, 9.554], [9.419, 9.88, 12.825], [10.407, 7.998, 9.898], [4.19, 2.051, 7.978], [7.878, 3.098, 5.962], [2.033, 0.025, 14.91], [6.154, 9.366, 16.96], [9.574, 5.516, 17.944], [0.511, 3.838, 16.35], [0.715, 4.328, 23.572], [5.524, 3.884, 19.075], [4.217, 4.329, 23.572], [0.716, 9.578, 23.573], [9.468, 1.919, 21.563], [7.702, 0.802, 19.977], [8.04, 9.388, 15.232], [7.717, 9.577, 23.572], [7.39, 7.762, 16.7], [5.16, 9.466, 14.257], [3.172, 7.438, 16.399], [4.218, 9.577, 23.572], [9.493, 6.926, 19.356], [5.968, 9.894, 21.753], [5.965, 1.921, 21.563], [9.468, 9.894, 21.752], [8.113, 2.912, 18.444], [3.84, 10.124, 15.85], [4.463, 10.282, 17.734], [2.466, 8.427, 23.143], [4.214, 7.137, 23.51], [2.178, 4.735, 13.03], [9.468, 3.178, 23.145], [2.197, 0.432, 17.702], [4.217, 5.762, 22.042], [7.719, 4.328, 23.573], [7.719, 7.136, 23.513], [4.218, 1.887, 23.52], [9.412, 1.708, 19.366], [2.467, 4.646, 21.754], [3.685, 8.454, 18.252], [4.216, 0.916, 19.601], [9.468, 4.642, 21.75], [5.967, 3.177, 23.146], [9.468, 8.426, 23.144], [8.864, 8.23, 17.923], [0.717, 7.136, 23.517], [4.218, 0.515, 22.047], [2.461, 7.173, 21.559], [4.069, 6.105, 19.987], [0.718, 1.887, 23.518], [2.767, 3.179, 17.797], [2.473, 3.692, 15.889], [2.262, 1.792, 19.275], [2.469, 1.925, 21.565], [9.415, 0.531, 17.678], [0.484, 9.758, 17.724], [2.467, 3.179, 23.147], [0.579, 2.978, 19.37], [0.008, 10.28, 15.246], [2.514, 7.286, 19.511], [5.968, 4.645, 21.755], [5.968, 7.17, 21.561], [6.211, 2.156, 19.342], [9.877, 7.829, 14.343], [0.805, 5.974, 19.954], [7.689, 2.69, 15.581], [7.718, 0.512, 22.045], [0.717, 5.764, 22.043], [0.696, 0.508, 19.792], [1.661, 8.715, 16.22], [7.717, 1.886, 23.515], [0.719, 0.514, 22.046], [6.112, 6.61, 17.542], [7.719, 5.761, 22.043], [9.47, 7.17, 21.561], [5.967, 8.427, 23.143], [2.468, 9.898, 21.756], [7.8, 6.042, 19.957], [4.014, 5.612, 13.809], [2.12, 2.594, 12.575], [6.105, 0.664, 14.809], [0.725, 8.362, 19.09], [4.652, 7.56, 14.893], [0.252, 3.229, 12.61], [2.251, 9.533, 11.705], [0.985, 4.662, 18.275], [10.444, 5.723, 11.595], [2.35, 6.23, 17.83], [8.137, 6.178, 15.492], [2.745, 5.727, 15.429], [5.903, 5.759, 19.294], [5.858, 1.289, 17.576], [8.828, 4.116, 16.573], [7.883, 4.185, 12.517], [5.937, 2.655, 14.366], [2.227, 1.991, 14.849], [7.429, 0.68, 16.39]]}, "structure_after_r2SCAN": {"cell_angstrom": [10.5, 10.5, 29.0], "elements": "Si O Si O O O O O O Si O O O O Si Si O Si O Si O O O O Si O Si Si O O Si O O Si Si Si O O O Si O Si O O O Si Si Si Si O O O O O O O O O O O Si Si O O Si O O Si O O O O Hf O O O O O O O O O O O Hf Hf Hf O Hf O O O O O Hf Hf O O Hf O Hf O O O Hf O O O O Hf Hf O O Hf O O O O Hf Hf O O Hf Hf O O Hf O O Hf O O O Hf Hf O O O Hf O Hf O Hf O O Sc Sc O O O O In In O O O O Sc O In O In O Sc", "tags": "11101010110010101110000110000110000010011010110111100110111000100001110011112122211211121222111221212222121122212221211121121112211112211221222211111111111111111111", "positions_angstrom": [[6.178, 9.729, 10.784], [-0.018, 0.789, 10.455], [0.379, 4.844, 12.896], [9.895, 1.526, 6.355], [6.292, 2.211, 12.133], [2.95, 8.216, 5.633], [4.319, 3.998, 14.318], [3.954, 6.67, 9.058], [8.82, 1.91, 12.122], [9.347, 9.6, 14.339], [7.539, 0.433, 5.586], [5.524, 9.154, 5.558], [1.603, 7.638, 11.912], [8.316, 4.594, 7.998], [8.842, 6.73, 14.008], [4.426, 3.384, 8.881], [3.914, 1.394, 12.504], [7.234, 4.476, 9.182], [1.971, 2.425, 10.61], [0.412, 2.685, 6.898], [1.203, 8.597, 7.544], [1.874, 0.763, 8.522], [1.94, 2.366, 6.482], [7.212, 5.699, 10.271], [7.002, 5.801, 11.887], [10.326, 4.081, 6.333], [7.068, 9.426, 6.028], [8.041, 10.284, 8.628], [0.317, 2.795, 8.527], [5.608, 8.402, 10.086], [10.051, 0.872, 12.038], [9.375, 7.399, 7.578], [2.1, 6.208, 7.127], [9.219, 7.242, 5.961], [4.06, 9.236, 6.288], [2.875, 1.327, 7.332], [1.107, 0.709, 12.727], [3.12, 4.274, 8.552], [8.546, 5.795, 5.636], [7.694, 2.912, 11.641], [6.085, 9.625, 12.378], [1.636, 7.568, 6.354], [3.078, 9.582, 13.493], [5.764, 4.244, 8.528], [7.681, 3.18, 10.074], [4.929, 1.746, 11.327], [8.265, 1.59, 6.464], [4.2, 8.255, 9.286], [0.718, 6.885, 10.787], [4.554, 3.058, 10.465], [7.667, 10.056, 10.182], [0.289, 7.352, 5.428], [3.415, 0.221, 6.289], [7.988, 6.858, 12.632], [3.036, 9.055, 10.016], [9.588, 9.929, 8.292], [5.485, 6.009, 12.352], [5.274, 0.529, 10.34], [9.841, 5.443, 14.041], [7.849, 1.303, 8.042], [10.303, 8.498, 8.342], [2.657, 5.803, 8.602], [1.522, 6.001, 9.703], [7.112, 9.356, 7.66], [8.732, 4.411, 6.455], [4.313, 8.902, 7.839], [8.168, 8.371, 5.427], [1.025, 1.729, 9.544], [9.368, 10.094, 12.781], [10.426, 8.02, 9.902], [4.19, 2.051, 7.978], [7.878, 3.098, 5.962], [1.995, 0.231, 14.749], [6.041, 9.872, 16.949], [9.567, 5.971, 17.63], [0.547, 4.263, 16.114], [0.565, 4.862, 23.292], [5.395, 4.495, 18.687], [4.066, 4.862, 23.292], [0.566, 10.111, 23.293], [9.318, 2.453, 21.283], [7.558, 1.343, 19.692], [7.924, 9.649, 15.115], [7.566, 10.11, 23.292], [6.95, 8.164, 16.34], [5.06, 10.063, 14.021], [3.435, 7.748, 16.348], [4.067, 10.111, 23.292], [9.279, 7.352, 19.028], [5.817, 10.428, 21.473], [5.814, 2.455, 21.283], [9.317, 10.428, 21.472], [8.03, 3.447, 18.222], [3.863, 10.855, 15.596], [4.338, 10.841, 17.533], [2.315, 8.96, 22.863], [4.063, 7.671, 23.23], [2.032, 4.881, 13.145], [9.317, 3.711, 22.865], [2.177, 0.986, 17.5], [4.067, 6.296, 21.762], [7.568, 4.861, 23.293], [7.569, 7.669, 23.233], [4.068, 2.421, 23.24], [9.291, 2.214, 19.114], [2.316, 5.18, 21.474], [3.524, 9.058, 18.179], [4.108, 1.472, 19.384], [9.317, 5.175, 21.47], [5.817, 3.71, 22.866], [9.317, 8.96, 22.864], [8.321, 8.398, 17.705], [0.566, 7.669, 23.237], [4.068, 1.049, 21.767], [2.31, 7.706, 21.279], [3.899, 6.622, 19.716], [0.567, 2.42, 23.238], [2.766, 3.683, 17.602], [2.422, 4.015, 15.645], [2.184, 2.333, 19.05], [2.318, 2.458, 21.285], [9.308, 0.962, 17.475], [0.464, 10.315, 17.527], [2.316, 3.712, 22.867], [0.482, 3.476, 19.081], [-0.074, 10.468, 15.227], [2.329, 7.816, 19.255], [5.818, 5.178, 21.475], [5.817, 7.704, 21.281], [6.12, 2.771, 19.053], [9.774, 8.038, 14.212], [0.668, 6.477, 19.68], [7.771, 3.078, 15.465], [7.568, 1.046, 21.765], [0.566, 6.298, 21.763], [0.594, 1.005, 19.518], [1.849, 9.2, 16.162], [7.566, 2.419, 23.235], [0.568, 1.048, 21.766], [5.438, 7.159, 17.241], [7.569, 6.295, 21.763], [9.32, 7.703, 21.281], [5.816, 8.961, 22.863], [2.318, 10.432, 21.476], [7.639, 6.448, 19.701], [3.9, 5.818, 13.489], [2.157, 2.688, 12.546], [6.195, 1.107, 14.63], [0.474, 8.82, 18.748], [4.999, 8.239, 14.849], [0.25, 3.269, 12.779], [2.146, 9.598, 11.66], [0.968, 5.166, 18.028], [10.426, 5.73, 11.606], [2.285, 6.728, 17.591], [7.871, 6.525, 15.301], [3.118, 6.064, 15.306], [5.743, 6.328, 19.088], [5.745, 1.863, 17.315], [8.844, 4.567, 16.326], [7.539, 4.312, 12.489], [6.168, 3.139, 14.246], [2.156, 2.274, 14.697], [7.348, 1.046, 16.331]]}, "run_times": ["melt and quench of 2 cells with the learned potential PET-MAD, 64 runs (164 atoms): 2,557 to 7,213 s each on 4 vCPUs (AMD EPYC, Intel Xeon).", "r²SCAN relaxation, 128 runs (164 atoms): 101 to 719 s each on 16 vCPUs (AMD EPYC, Intel Xeon).", "HSE06 single point, 4 runs (164 atoms): 594 to 761 s each on 16 vCPUs (AMD EPYC, Intel Xeon)."]}